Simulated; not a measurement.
{"formula": "Re2P", "space_group": "Pnma", "property": "relaxed structure and ground state", "method": {"name": "PBE+D3", "program": "dft", "in_general": "The crystal is relaxed with density functional theory in a plane-wave PAW code, using PBE+D3, with spin. That is PBE, a GGA functional, with the D3(BJ) correction for dispersion forces. DFT starts from a learned potential's guess (PET-MAD or PET-OMat) where that lies near the starting structure, and from the starting structure too where the guess goes far. A few collinear magnetic orders are tried wherever a moment survives, and the relaxation keeps the starting symmetry unless such an order lowers it. All this is at 0 K, for perfectly ordered crystals, without zero-point energy, spin–orbit coupling or a Hubbard U."}, "structure": {"cell": {"a": 5.534, "b": 2.926, "c": 10.01}, "sites": [["Re", "4c", 0.1455, 0.25, 0.214], ["Re", "4c", 0.1746, 0.25, 0.9353], ["P", "4c", 0.0969, 0.25, 0.6016]], "relaxed_in": "PBE+D3", "starting_structure": "a measured one from the Crystallography Open Database", "before_relaxation": {"space_group": "Pnma", "cell": {"a": 5.54, "b": 2.939, "c": 10.04}, "sites": [["Re", "4c", 0.148, 0.25, 0.215], ["Re", "4c", 0.1705, 0.25, 0.9345], ["P", "4c", 0.105, 0.25, 0.61]]}}, "values": {"volume_Å3_per_atom": 13.51, "density_g_per_cm3": 16.53, "formation_energy_eV_per_atom": -0.387, "band_gap_eV": 0.0, "magnetic_order": "none"}, "measured": ["Measured at an unlisted temperature: a = 5.540 Å, b = 2.939 Å and c = 10.040 Å (Wyckoff, Crystal Structures, volume 1, 1963; COD 9009204). The relaxed volume is 0.8% smaller. In the measured cell, the relaxed fractional coordinates put every atom within 0.10 Å of its measured place."], "notes_on_the_results": {"notes": ["Relaxed Re₂P: space group Pnma, 12 atoms in the primitive cell, 13.51 Å³ per atom, 16.53 g/cm³", "Neighbours: Re1 has 4 P (2 at 2.33 and 2 at 2.71 Å, the nearest two 78° apart) and 9 Re at 2.74 to 2.93 Å. Re2 has 3 P (1 at 2.37 and 2 at 2.55 Å) and 9 Re at 2.74 to 2.93 Å [1 more P at 3.22 Å]. P has 7 Re at 2.33 to 2.71 Å and 2 P at 2.73 Å.", "Formation energy: −0.387 eV per atom, from hcp Re (space group P6_3/mmc) and black P (space group Cmce; measured enthalpies usually start from red P or else from white P, which lies higher).", "Magnetism: no moments. No lower state came from starting with parallel spins.", "Band gap (PBE+D3): none, so it is a metal. The density of states at the Fermi level, averaged over about 0.1 eV, is 0.44 per eV per atom."]}, "run_times": {"this_calculation": ["PBE+D3 single point, 5 runs (12 atoms): from 7 s (210 k-points, light settings) to 21 s (546 k-points) on 4 vCPUs (AMD EPYC), summing to 56 s.", "PBE+D3 relaxation, 2 runs (12 atoms): 6 s (240 k-points, 7 steps) and 12 s (546 k-points, 5 steps) on 16 vCPUs (AMD EPYC).", "PBE+D3 single point with band energies (12 atoms, 270 k-points, bands at 255 k-points): 7 s on 16 vCPUs (AMD EPYC).", "s-dftd3, D3 dispersion energies at several volumes (12 atoms): 2 s on 4 vCPUs (Intel Xeon).", "Together these used 11 vCPU-minutes."]}}